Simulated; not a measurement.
{"formula": "HgCdS2", "space_group": "Pna2_1", "property": "phonon spectrum", "method": {"name": "harmonic phonons by finite displacements in r²SCAN+rVV10", "program": "The DFT code for the forces and phonopy 4.13 for the dynamical matrices, with our own scripts for the force constants, their interpolation and the sums", "known_error": "In our tests of r²SCAN on insulators without moments, the highest optical frequency at Γ, without any longitudinal shift, was typically 1.3% from the measured one (91 crystals) and the entropy at 298 K 1.2% (62), with nine in ten within about 6 and 4%, but one soft polar mode was 30% too low. Those tests had phonopy's usual interpolation, and not this one, which hasn't been tested against measurement. It's least sure for the softest sound waves, which it can make too stiff or too soft, and so for the displacements, above all in layers, chains or molecules."}, "notes": ["The force constants are from frozen waves at 8 distinct wavevectors, on a superlattice that is at least 13 Å across.", "The LO–TO splitting is from Born charges and ε∞ found by perturbation theory with r²SCAN.", "The optical frequencies at Γ are without the shift of the longitudinal modes.", "The sums over the modes are given whether or not the crystal survives to each temperature, and leave out anharmonicity and thermal expansion.", "An instability between the calculated wavevectors could be missed, as could a weak one to a uniform strain.", "The Debye temperature is that of a Debye spectrum with the same mean frequency, and can lie far from the usual one, which rests on the sound waves.", "Wavevectors q are in the reciprocal axes of the conventional cell.", "The values leave out spin–orbit coupling.", "The remaining notes are on the crystal's structure and ground state.", "Without spin–orbit coupling, a narrow gap in r²SCAN+rVV10 of a compound of Sb, Te, Hg or Tl can be too wide as well as too narrow."], "structure": {"cell": {"a": 7.2, "b": 8.304, "c": 6.777}, "sites": [["Hg", "4a", 0.0834, 0.1245, 0], ["Cd", "4a", 0.0838, 0.6245, 0.0002], ["S", "4a", 0.0821, 0.6237, 0.6261], ["S", "4a", 0.0844, 0.1269, 0.6224]], "relaxed_in": "r²SCAN+rVV10", "starting_structure": "a calculated one from the Alexandria database"}, "values": {"has_imaginary_modes": false, "highest_frequency_cm-1": 298, "optical_frequencies_at_gamma_cm-1": [24, 24, 25, 28, 33, 36, 41, 42, 44, 46, 46, 54, 55, 59, 98, 100, 114, 114, 114, 116, 121, 203, 208, 208, 226, 229, 235, 237, 249, 257, 258, 259, 268, 268, 270, 273, 275, 278, 282, 286, 286, 293, 293, 297, 297], "highest_longitudinal_frequency_at_gamma_cm-1": 298, "frequencies_at_zone_boundary_cm-1": {"q = (0, 1/2, 1/2)": [20, 20, 27, 27, 28, 28, 35, 35, 40, 40, 41, 41, 53, 53, 56, 56, 87, 87, 104, 104, 117, 117, 120, 120, 225, 225, 236, 236, 243, 243, 248, 248, 254, 254, 261, 261, 276, 276, 278, 278, 283, 283, 284, 284, 287, 287, 290, 290], "q = (1/2, 0, 0)": [21, 21, 23, 23, 27, 27, 30, 30, 36, 36, 41, 41, 51, 51, 57, 57, 78, 78, 108, 108, 114, 114, 119, 119, 218, 218, 221, 221, 236, 236, 248, 248, 253, 253, 264, 264, 270, 270, 275, 275, 284, 284, 286, 286, 292, 292, 297, 297], "q = (0, 0, 1/2)": [21, 21, 23, 23, 25, 25, 27, 27, 35, 35, 35, 35, 51, 51, 52, 52, 85, 85, 113, 113, 117, 117, 122, 122, 218, 218, 219, 219, 244, 244, 245, 245, 255, 255, 261, 261, 273, 273, 274, 274, 285, 285, 286, 286, 288, 288, 292, 292], "q = (1/2, 0, 1/2)": [23, 23, 23, 23, 30, 30, 30, 30, 36, 36, 36, 36, 48, 48, 48, 48, 100, 100, 100, 100, 121, 121, 121, 121, 233, 233, 233, 233, 244, 244, 244, 244, 255, 255, 255, 255, 267, 267, 267, 267, 284, 284, 284, 284, 292, 292, 292, 292], "q = (0, 1/2, 0)": [24, 24, 24, 24, 33, 33, 36, 36, 41, 41, 51, 51, 52, 52, 56, 56, 69, 69, 108, 108, 112, 112, 116, 116, 215, 215, 220, 220, 248, 248, 255, 255, 261, 261, 267, 267, 269, 269, 274, 274, 281, 281, 284, 284, 293, 293, 297, 297], "q = (1/2, 1/2, 1/2)": [24, 24, 26, 26, 34, 34, 34, 34, 40, 40, 42, 42, 50, 50, 51, 51, 102, 102, 103, 103, 116, 116, 116, 116, 234, 234, 241, 241, 244, 244, 250, 250, 255, 255, 260, 260, 265, 265, 269, 269, 284, 284, 285, 285, 289, 289, 289, 289], "q = (1/2, 1/2, 0)": [27, 27, 28, 28, 31, 31, 37, 37, 38, 38, 45, 45, 56, 56, 56, 56, 84, 84, 100, 100, 115, 115, 116, 116, 222, 222, 230, 230, 240, 240, 242, 242, 261, 261, 262, 262, 272, 272, 277, 277, 285, 285, 286, 286, 290, 290, 292, 292]}, "dispersion_cm-1": {"(ζ, 0, 0)": {"ζ = 0": [0, 0, 0, 24, 24, 25, 28, 33, 36, 41, 42, 44, 46, 48, 54, 55, 59, 98, 100, 114, 114, 114, 116, 121, 203, 209, 226, 229, 235, 237, 247, 257, 258, 259, 267, 268, 268, 270, 274, 275, 278, 282, 286, 286, 293, 296, 297, 298], "ζ = 1/4*": [15, 17, 24, 26, 26, 32, 32, 33, 36, 39, 41, 42, 48, 50, 52, 53, 59, 95, 103, 110, 114, 116, 117, 119, 207, 212, 229, 230, 235, 236, 248, 249, 253, 256, 264, 265, 268, 273, 274, 279, 281, 282, 285, 285, 293, 295, 296, 297], "ζ = 1/2": [21, 21, 23, 23, 27, 27, 30, 30, 36, 36, 41, 41, 51, 51, 57, 57, 78, 78, 108, 108, 114, 114, 119, 119, 218, 218, 221, 221, 236, 236, 248, 248, 253, 253, 264, 264, 270, 270, 275, 275, 284, 284, 286, 286, 292, 292, 297, 297]}, "(0, ζ, 0)": {"ζ = 0": [0, 0, 0, 24, 24, 25, 28, 33, 37, 41, 42, 44, 46, 46, 54, 55, 60, 98, 100, 114, 114, 114, 116, 121, 203, 208, 226, 229, 235, 237, 249, 254, 258, 259, 267, 268, 270, 273, 273, 275, 278, 284, 286, 286, 293, 293, 297, 297], "ζ = 1/4*": [14, 15, 25, 29, 31, 32, 33, 36, 38, 39, 41, 46, 49, 49, 55, 56, 59, 87, 105, 112, 113, 114, 115, 119, 206, 211, 226, 227, 242, 243, 248, 251, 262, 262, 266, 267, 269, 273, 275, 277, 277, 281, 284, 287, 289, 295, 297, 297], "ζ = 1/2": [24, 24, 24, 24, 33, 33, 36, 36, 41, 41, 51, 51, 52, 52, 56, 56, 69, 69, 108, 108, 112, 112, 116, 116, 215, 215, 220, 220, 248, 248, 255, 255, 261, 261, 267, 267, 269, 269, 274, 274, 281, 281, 284, 284, 293, 293, 297, 297]}, "(0, 0, ζ)": {"ζ = 0": [0, 0, 0, 24, 24, 25, 28, 33, 36, 41, 42, 44, 46, 47, 55, 55, 59, 98, 100, 114, 114, 115, 116, 121, 208, 209, 226, 229, 235, 237, 249, 257, 258, 258, 266, 268, 269, 270, 273, 275, 278, 282, 286, 289, 293, 293, 297, 297], "ζ = 1/4*": [14, 14, 23, 24, 26, 28, 30, 32, 34, 40, 40, 41, 48, 50, 50, 55, 56, 100, 105, 115, 115, 117, 117, 122, 211, 212, 224, 226, 238, 239, 250, 255, 256, 259, 262, 262, 271, 272, 274, 275, 278, 284, 287, 289, 290, 291, 294, 296], "ζ = 1/2": [21, 21, 23, 23, 25, 25, 27, 27, 35, 35, 35, 35, 51, 51, 52, 52, 85, 85, 113, 113, 117, 117, 122, 122, 218, 218, 219, 219, 244, 244, 245, 245, 255, 255, 261, 261, 273, 273, 274, 274, 285, 285, 286, 286, 288, 288, 292, 292]}}, "density_of_states": {"bin_width_cm-1": 20, "percent_of_modes": [1, 20, 12, 1, 3, 11, 1, 0, 0, 0, 2, 8, 11, 13, 16]}, "mean_frequency_cm-1": 161, "mean_frequency_by_element_cm-1": {"Hg": 56, "Cd": 98, "S": 245}, "debye_temperature_of_the_mean_frequency_K": 309, "widest_gap_cm-1": 80, "branch_groups": [{"branches": 24, "range_cm-1": [0, 123], "kinetic_energy_percent": {"Hg": 48, "Cd": 44}}, {"branches": 24, "range_cm-1": [203, 298], "kinetic_energy_percent": {"S": 91}}], "zero_point_energy_meV_per_atom": 30.0, "vibrational_free_energy_meV_per_atom": {"50 K": 28, "100 K": 20, "200 K": -6, "298 K": -43, "600 K": -199, "1000 K": -465}, "vibrational_entropy_J_per_K_mol_atoms": {"50 K": 9.7, "100 K": 18.4, "200 K": 31.6, "298 K": 40.6, "600 K": 57.4, "1000 K": 70.0}, "isochoric_heat_capacity_J_per_K_mol_atoms": {"50 K": 10.0, "100 K": 15.8, "200 K": 21.5, "298 K": 23.3, "600 K": 24.5, "1000 K": 24.8}, "isochoric_specific_heat_at_298_K_J_per_g_K": 0.247, "mean_on_site_force_constant_N_per_m": {"Hg": 70, "Cd": 96, "S": 121}, "rms_displacement_along_one_axis_at_298_K_Å": {"Hg": 0.185, "Cd": 0.148, "S": 0.136}, "rms_displacement_along_one_axis_at_0_K_Å": {"Hg": 0.048, "Cd": 0.048, "S": 0.054}, "rms_displacement_by_axis_at_298_K_Å": {"Hg": {"a": 0.183, "b": 0.184, "c": 0.189}, "Cd": {"a": 0.147, "b": 0.146, "c": 0.151}, "S": {"a": 0.136, "b": 0.134, "c": 0.137}}}, "ground_state": {"method": "r²SCAN+rVV10", "program": "dft", "energy_above_hull_meV_per_atom": 25, "magnetic_order": "none"}, "notes_on_the_results": {"notes": ["For the interpolation, each force constant, apart from the dipoles' part, which is summed by Ewald's method, is shared among its pair's periodic images, with weights that fall as the seventh power of their distance, and the shares are then adjusted to meet Born and Huang's conditions of rotational invariance and zero stress. That leaves the modes at the superlattice's own wavevectors as they were calculated.", "The zone's boundary is listed only where a wave doubles the cell. The softest mode there has 87% of its kinetic energy on Hg. Hg moves furthest.", "The dispersion's lines are in the reciprocal axes of the conventional cell, and run from Γ up to the wave that doubles the primitive cell. A point with * is interpolated, which is least sure for the lowest branches, and can make a real mode imaginary, or an imaginary one real. At ζ = 0 the longitudinal modes have their shift for that direction."]}, "run_times": {"this_property": ["r²SCAN+rVV10 single point, 109 runs: from 27 s (16 atoms, 192 k-points) to 1.7 min (32 atoms, 96 k-points) on 16 vCPUs (AMD EPYC), summing to 2.2 h.", "r²SCAN DFPT permittivity and Born charges with their ground state (16 atoms, 96 k-points, further k-points of its own for the field's response): 2.8 min on 16 vCPUs (AMD EPYC).", "phonopy, phonon spectrum and thermal properties from given force constants (16 atoms): 3 s on 4 vCPUs (AMD EPYC).", "phonopy, phonon spectrum and thermal properties from given force constants (16 atoms): 15 s on 1 vCPU (Intel Xeon).", "phonopy, phonon density of states from given force constants (16 atoms): 3 s on 1 vCPU (Intel Xeon).", "phonopy, phonon dispersion from given force constants (16 atoms): 1 s on 1 vCPU (Intel Xeon).", "Together these used 36 vCPU-hours."]}}